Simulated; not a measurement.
{"formula": "Ag3AuZn6", "space_group": "P2_1/m", "property": "relaxed structure and formation energy", "method": {"name": "r²SCAN", "program": "dft", "known_error": "On alloys and other crystals with few anions or none in our tests, it missed measured formation enthalpies by 0.05 eV per atom and volumes by 1.5% on average. Its competing phases and elements may have used any of our builds. Put on one zero, their energies agreed within 0.13 meV per atom in nine of ten, but about one magnetic run in fifty ended in another state."}, "notes": ["A learned potential took the relaxation's first steps, and DFT finished it. No distortion of lower symmetry was looked for, except any that an order of spins or orbitals brings, so the crystal may be unstable against one.", "The values with spin–orbit coupling rest on a further run, with no atom moved. All the others leave it out.", "The hull is built from a list of measured and predicted phases of these elements, in the same method. Most of those were relaxed by a learned potential and then loosely by DFT, which in a few left the potential's cell as it was.", "In our tests the cohesive energies of 22 transition metals missed by 0.4 eV per atom on average, and a compound carries its elements' errors in proportion.", "The states at the Fermi level are averaged over about 0.1 eV.", "A label such as Ag1 counts that element's sites, in the structure's order.", "The formation energy is relative to fcc Ag, fcc Au and hcp Zn.", "Our list of phases has no other structure of this formula, so none was compared."], "values": {"formation_energy_eV_per_atom": -0.067, "energy_above_hull_meV_per_atom": 34, "cohesive_energy_eV_per_atom": 2.15, "band_gap_eV": 0.0, "states_at_fermi_level_per_eV_per_atom": 0.24, "unenhanced_sommerfeld_coefficient_mJ_per_K2_per_mol_of_atoms": 0.57, "density_g_per_cm3": 9.89, "volume_Å3_per_atom": 15.32, "magnetic_order": "none", "formation_energy_with_spin_orbit_eV_per_atom": -0.071, "band_gap_with_spin_orbit_eV": 0.0, "states_at_fermi_level_with_spin_orbit_per_eV_per_atom": 0.24, "dimensions_of_bonding": 3, "is_polar": false, "nearest_neighbours_Å": {"Ag–Zn": 2.7, "Au–Zn": 2.7, "Zn–Zn": 2.72}, "neighbours": {"Ag1": "8 Zn at 2.73 to 2.84 Å, 3 Ag (2 at 2.87 and 1 at 2.89 Å) and 1 Au at 2.89 Å [anticuboctahedron]", "Ag2": "11 Zn at 2.73 to 2.83 Å and 1 Ag at 2.89 Å [anticuboctahedron]", "Ag3": "9 Zn at 2.70 to 2.91 Å, 2 Ag at 2.87 Å and 1 Au at 2.91 Å [anticuboctahedron]", "Au": "8 Zn at 2.70 to 2.86 Å, 2 Au at 2.89 Å and 2 Ag at 2.89 and 2.91 Å [anticuboctahedron]", "Zn1 and Zn2": "3 Au at 2.71 to 2.86 Å, 4 Ag at 2.70 to 2.91 Å and 5 Zn at 2.80 to 2.94 Å [anticuboctahedron]", "Zn3": "1 Au at 2.70 Å, 5 Ag at 2.72 to 2.84 Å and 6 Zn at 2.72 to 2.94 Å [anticuboctahedron]", "Zn4": "8 Zn at 2.72 to 2.86 Å and 4 Ag (1 at 2.75, 1 at 2.76 and 2 at 2.79 Å) [anticuboctahedron]", "Zn5": "1 Au at 2.70 Å, 7 Zn at 2.73 to 2.86 Å and 4 Ag (2 at 2.73, 1 at 2.78 and 1 at 2.80 Å) [anticuboctahedron]", "Zn6": "7 Ag at 2.73 to 2.84 Å and 5 Zn (3 at 2.78 and 2 at 2.86 Å) [anticuboctahedron]"}, "lowest_mixture_of_other_formulas": [{"formula": "Ag6Zn7", "space_group": "R-3m", "share_of_atoms": 0.487, "formation_energy_eV_per_atom": -0.052, "structure_is_from": "Alexandria"}, {"formula": "AuZn3", "space_group": "Pm-3n", "share_of_atoms": 0.4, "formation_energy_eV_per_atom": -0.18, "structure_is_from": "the Materials Project"}, {"formula": "Ag2Zn", "space_group": "P-62m", "share_of_atoms": 0.113, "formation_energy_eV_per_atom": -0.038, "structure_is_from": "Alexandria"}], "energy_above_that_mixture_meV_per_atom": 34}, "structure": {"cell": {"a": 7.477, "b": 4.482, "c": 9.751, "beta": 110.31}, "sites": [["Ag", "2e", 0.0944, 0.25, 0.2268], ["Ag", "2e", 0.2988, 0.25, 0.0241], ["Ag", "2e", 0.6778, 0.25, 0.63], ["Au", "2e", 0.8847, 0.25, 0.4264], ["Zn", "2e", 0.0924, 0.25, 0.7283], ["Zn", "2e", 0.292, 0.25, 0.5305], ["Zn", "2e", 0.4993, 0.25, 0.3238], ["Zn", "2e", 0.4998, 0.25, 0.834], ["Zn", "2e", 0.6956, 0.25, 0.1348], ["Zn", "2e", 0.8964, 0.25, 0.9331]], "relaxed_in": "r²SCAN", "before_relaxation": {"source": "a calculated one from the Alexandria database", "space_group": "P2_1/m", "cell": {"a": 7.602, "b": 4.532, "c": 9.921, "beta": 110.62}, "sites": [["Ag", "2e", 0.0955, 0.25, 0.2257], ["Ag", "2e", 0.2985, 0.25, 0.0226], ["Ag", "2e", 0.6757, 0.25, 0.6279], ["Au", "2e", 0.8835, 0.25, 0.4247], ["Zn", "2e", 0.0866, 0.25, 0.7265], ["Zn", "2e", 0.2887, 0.25, 0.5278], ["Zn", "2e", 0.4981, 0.25, 0.3235], ["Zn", "2e", 0.5002, 0.25, 0.8337], ["Zn", "2e", 0.697, 0.25, 0.1347], ["Zn", "2e", 0.8959, 0.25, 0.932]]}}, "notes_on_the_results": {"notes": ["No lower state came from starting with parallel spins."]}, "run_times": {"relaxation_and_ground_state": ["The learned potential PET-MAD, first guess at the structure, which DFT may not use (20 atoms): 15 s on 4 vCPUs (AMD EPYC).", "r²SCAN single point (20 atoms, 36 k-points, spin-polarised): 47 s on 4 vCPUs (Intel Xeon).", "r²SCAN single point, 4 runs (20 atoms): from 11 s (96 k-points, light settings) to 39 s (280 k-points) on 16 vCPUs (Intel Xeon), summing to 84 s.", "r²SCAN relaxation, 2 runs (20 atoms): 27 s (120 k-points, 6 steps) and 84 s (280 k-points, 5 steps) on 16 vCPUs (Intel Xeon).", "r²SCAN single point with band energies (20 atoms, 144 k-points, bands at 234 k-points): 55 s on 16 vCPUs (Intel Xeon).", "r²SCAN single point with density of states (20 atoms, 60 k-points, 480-point k-mesh for the density of states): 38 s on 16 vCPUs (Intel Xeon).", "r²SCAN+SOC single point with density of states (20 atoms, 60 k-points, 480-point k-mesh for the density of states): 2.1 min on 16 vCPUs (Intel Xeon).", "Together these used 1.9 vCPU-hours."]}}